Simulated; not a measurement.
{"formula": "Y2Au5Zn5", "space_group": "Pmmm", "property": "relaxed structure and formation energy", "method": {"name": "r²SCAN", "program": "our DFT code", "known_error": "On alloys and other crystals with few anions or none in our tests, it missed measured formation enthalpies by 0.05 eV per atom and volumes by 1.5% on average. Its competing phases and elements may have used any of our builds. Put on one zero, their energies agreed within 0.13 meV per atom in nine of ten, but about one magnetic run in fifty ended in another state."}, "notes": ["A learned potential took the relaxation's first steps, and DFT finished it. No distortion of lower symmetry was looked for, except any that an order of spins or orbitals brings, so the crystal may be unstable against one.", "The values with spin–orbit coupling rest on a further run, with no atom moved. All the others leave it out. In our tests on six compounds, our DFT code and VASP differed by 0.01 eV per atom on average in the coupling's effect on the formation energy.", "The hull is built from a list of measured and predicted phases of these elements, in the same method. Most of those were relaxed by a learned potential and then loosely by DFT, which in a few left the potential's cell as it was.", "In our tests the cohesive energies of 22 transition metals missed by 0.4 eV per atom on average, and a compound carries its elements' errors in proportion.", "The states at the Fermi level are averaged over about 0.1 eV.", "A label such as Y1 counts that element's sites, in the structure's order.", "The formation energy is relative to hcp Y (ferromagnetic in r²SCAN, unlike the real metal; the moments lower that metal by about 40 meV per Y atom), fcc Au and hcp Zn.", "Our list of phases has no other structure of this formula, so none was compared."], "structure": {"cell": {"a": 4.475, "b": 5.232, "c": 9.35}, "sites": [["Y", "1a", 0, 0, 0], ["Y", "1g", 0, 0.5, 0.5], ["Au", "1d", 0.5, 0, 0.5], ["Au", "2q", 0, 0, 0.32], ["Au", "2r", 0, 0.5, 0.1655], ["Zn", "1f", 0.5, 0.5, 0], ["Zn", "4v", 0.5, 0.2506, 0.2469]], "relaxed_in": "r²SCAN", "before_relaxation": {"source": "a calculated one from the Alexandria database", "space_group": "Pmmm", "cell": {"a": 4.534, "b": 5.276, "c": 9.452}, "sites": [["Y", "1a", 0, 0, 0], ["Y", "1g", 0, 0.5, 0.5], ["Au", "1d", 0.5, 0, 0.5], ["Au", "2q", 0, 0, 0.3202], ["Au", "2r", 0, 0.5, 0.1656], ["Zn", "1f", 0.5, 0.5, 0], ["Zn", "4v", 0.5, 0.2502, 0.247]]}}, "values": {"formation_energy_eV_per_atom": -0.535, "energy_above_hull_meV_per_atom": 24, "cohesive_energy_eV_per_atom": 3.26, "band_gap_eV": 0.0, "states_at_fermi_level_per_eV_per_atom": 0.44, "unenhanced_sommerfeld_coefficient_mJ_per_K2_per_mol_of_atoms": 1.03, "density_g_per_cm3": 11.3, "volume_Å3_per_atom": 18.24, "magnetic_order": "none", "formation_energy_with_spin_orbit_eV_per_atom": -0.554, "band_gap_with_spin_orbit_eV": 0.0, "states_at_fermi_level_with_spin_orbit_per_eV_per_atom": 0.43, "dimensions_of_bonding": 3, "is_polar": false, "nearest_neighbours_Å": {"Zn–Zn": 2.61, "Au–Zn": 2.68, "Y–Au": 2.99}, "neighbours": {"Y1": "6 Au (2 at 2.99 and 4 at 3.04 Å) and 12 Zn (4 at 3.44 and 8 at 3.47 Å)", "Y2": "10 Au (4 at 3.11, 2 at 3.13 and 4 at 3.44 Å) and 8 Zn at 3.51 Å", "Au1": "4 Zn at 2.70 Å, 4 Au at 2.80 Å and 4 Y at 3.44 Å [distorted icosahedron]", "Au2": "4 Zn at 2.68 Å, 5 Au (2 at 2.80, 2 at 2.99 and 1 at 3.37 Å) and 3 Y (1 at 2.99 and 2 at 3.11 Å)", "Au3": "6 Zn (4 at 2.70 and 2 at 2.72 Å), 3 Au (2 at 2.99 and 1 at 3.09 Å) and 3 Y (2 at 3.04 and 1 at 3.13 Å)", "Zn1": "4 Zn at 2.65 Å, 4 Au at 2.72 Å and 4 Y at 3.44 Å [icosahedron]", "Zn2": "3 Zn (1 at 2.61, 1 at 2.62 and 1 at 2.65 Å), 5 Au (2 at 2.68 and 3 at 2.70 Å) and 4 Y (2 at 3.47 and 2 at 3.51 Å) [icosahedron]"}, "lowest_mixture_of_other_formulas": [{"formula": "YAu2Zn3", "space_group": "P6/mmm", "share_of_atoms": 0.583, "formation_energy_eV_per_atom": -0.538, "structure_is_from": "OQMD"}, {"formula": "YAu6Zn6", "space_group": "P6/mmm", "share_of_atoms": 0.271, "formation_energy_eV_per_atom": -0.409, "structure_is_from": "Alexandria"}, {"formula": "YAu2", "space_group": "I4/mmm", "share_of_atoms": 0.146, "formation_energy_eV_per_atom": -0.919, "structure_is_from": "the Materials Project"}], "energy_above_that_mixture_meV_per_atom": 24}, "notes_on_the_results": {"notes": ["No lower state came from starting with parallel or opposed spins."]}, "run_times": {"relaxation_and_ground_state": ["The learned potential PET-MAD, first guess at the structure, which DFT may not use (12 atoms): 12 s on 4 vCPUs (AMD EPYC).", "Our DFT code, r²SCAN single point, 7 runs (12 atoms): from 14 s (144 k-points, light settings) to 35 s (392 k-points) on 4 vCPUs (AMD EPYC), summing to 2.6 min.", "Our DFT code, r²SCAN single point, 4 runs (24 atoms, 72 k-points, spin-polarised, light settings): 12 to 35 s each on 16 vCPUs (AMD EPYC), summing to 90 s.", "Our DFT code, r²SCAN relaxation (12 atoms, 180 k-points, 5 steps): 7 s on 16 vCPUs (AMD EPYC).", "Our DFT code, r²SCAN single point with band energies (12 atoms, 210 k-points, bands at 195 k-points): 12 s on 16 vCPUs (AMD EPYC).", "Our DFT code, r²SCAN single point with density of states (12 atoms, 108 k-points, 864-point k-mesh for the density of states): 17 s on 16 vCPUs (AMD EPYC).", "Our DFT code, r²SCAN+SOC single point with density of states (12 atoms, 108 k-points, 864-point k-mesh for the density of states): 38 s on 16 vCPUs (AMD EPYC).", "Together these used 55 vCPU-minutes."]}}